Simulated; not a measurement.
{"formula": "Ba6Lu2W3O18", "space_group": "R-3m", "property": "orbital make-up of the electronic states", "method": {"name": "r²SCAN, with Löwdin's projections of the states", "program": "our DFT code", "known_error": "In our tests on 61 crystals, our DFT code and VASP agreed within 0.05 eV on a centre and 1 point on a share nine times in ten, but another choice of orbitals often changes a share by 10 to 60% of itself, and typically moves a centre by 0.1 eV, or by 0.3 for an early metal's d and 0.7 for a metal's p."}, "notes": ["Our DFT code projects the states on free atoms' orbitals, made orthogonal by Löwdin's method, and our own script averages over energy, so counts and shares are approximate.", "A shell's centre is the mean energy of the middle 80% of its filled states, over all its element's atoms, and its marks are the means around their 10% and 90% points. Its count includes its share of the bonds, so a formally empty shell has one too.", "What a shell has below the lowest energy that is counted, as in the 2s bands of N, O and F, is left out, so its count can be short.", "Energies are from the valence-band top, and states are counted down to −12 eV, or −17 for Ba 5p. A shell may have gaps between its marks, so its centre is a mean and needn't be a level. Weight in a distant band can pull a mark far out, and the centre too.", "The shares of the highest filled and the lowest empty state are means over any states that are degenerate with them. Those within 0.3 eV can differ, since a flatter band nearby can outweigh that state.", "The rest of the states lies in shells that aren't named, such as most elements' outer s, or in no orbital, as between the atoms. Most metals' empty p shells aren't projected on, so their neighbours' counts and shares take in part of that weight.", "The empty d shell of Ba is projected on for the shares, and not for the counts.", "The d shells of Ba and Lu are wide enough to take in part of the neighbours' states, so their weight in the filled states can be too high.", "r²SCAN puts Lu's filled 4f levels too high, so their centre is too shallow, and their share of the highest filled states can be too high.", "These states are calculated without spin–orbit coupling, which would split Ba 5p, Lu 4f and W 5d.", "The remaining notes are on the crystal's structure and ground state.", "In a wide-gap oxide of Ti, V, Nb, Ta, Mo or W, the gap in r²SCAN is typically 0 to 15% below the measured edge of absorption, by our tests.", "With spin–orbit coupling a gap in r²SCAN is usually too narrow, so it needn't be nearer the real one than the gap without."], "values": {"filled_shells": {"Ba 5p": {"electrons_per_atom": 5.9, "centre_eV": -10.64, "lower_mark_eV": -11.1, "upper_mark_eV": -9.5}, "Lu 5d": {"electrons_per_atom": 1.4, "centre_eV": -2.63, "lower_mark_eV": -6.9, "upper_mark_eV": -0.9}, "Lu 4f": {"electrons_per_atom": 14.0, "centre_eV": -1.55, "lower_mark_eV": -1.9, "upper_mark_eV": -0.9}, "W 5d": {"electrons_per_atom": 3.1, "centre_eV": -4.05, "lower_mark_eV": -4.9, "upper_mark_eV": -3.2}, "O 2p": {"electrons_per_atom": 5.0, "centre_eV": -2.08, "lower_mark_eV": -4.3, "upper_mark_eV": -0.5}}, "shares_within_0.3_eV_of_the_valence_band_top_percent": {"O 2p": 89, "Lu 4f": 6, "Ba 5d": 2, "Lu 5d": 1, "the rest": 2}, "shares_within_0.3_eV_of_the_conduction_band_bottom_percent": {"W 5d": 59, "O 2p": 22, "Lu 5d": 9, "Ba 5d": 6, "the rest": 3}, "shares_of_the_highest_filled_state_percent": {"O 2p": 85, "Lu 4f": 11, "Ba 5d": 1, "the rest": 2}, "shares_of_the_lowest_empty_state_percent": {"W 5d": 62, "O 2p": 18, "Lu 5d": 9, "Ba 5d": 7, "the rest": 3}}, "structure": {"cell": {"a": 5.856, "c": 42.671}, "sites": [["Ba", "6c", 0, 0, 0.0876], ["Ba", "6c", 0, 0, 0.1875], ["Ba", "6c", 0, 0, 0.3636], ["Lu", "6c", 0, 0, 0.2753], ["W", "3a", 0, 0, 0], ["W", "6c", 0, 0, 0.4486], ["O", "18h", 0.155, 0.845, 0.418], ["O", "18h", 0.1559, 0.8441, 0.9742], ["O", "18h", 0.1582, 0.8418, 0.5304]], "relaxed_in": "r²SCAN", "starting_structure": "a calculated one from the Materials Project"}, "ground_state": {"method": "r²SCAN", "program": "our DFT code", "energy_above_hull_meV_per_atom": 0, "magnetic_order": "none"}, "notes_on_the_results": {"notes": ["The highest energy at which Ba 5p holds most of the states is −10.19 eV, and the next band begins 4.95 eV above that."]}, "run_times": {"this_property": ["Our DFT code, r²SCAN single point with density of states, 2 runs (29 atoms, 5×5×5 k-mesh, 11×11×11 k-mesh for the density of states): 99 s each on 16 vCPUs (AMD EPYC).", "Of these, the runs added for the analysis of the shells (methods run: r²SCAN) used 26 vCPU-minutes.", "Of these, the runs added for the analysis of the band edges (methods run: r²SCAN) used 26 vCPU-minutes.", "A calculation may also rest on runs that weren't added for it."]}}